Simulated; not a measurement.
{"reaction": "SeHBr → SeH + Br", "what": "Loss of Br from bromohydridoselenium as a radical, in the gas", "about": "Each species is calculated as one uncharged molecule in vacuum, in its lowest form found, whatever its form in a real solid, liquid or vapour. Molecules are chosen to fill series, and some have never been made.", "series": ["Loss of Br from MHBr as a radical, in the gas", "Loss of X from SeHX as a radical, in the gas", "Loss of Br from SeBrZ as a radical, in the gas"], "method": {"program": "Our DFT code, in Gaussian basis sets, with all electrons and scalar relativity (X2C).", "structures": "Shapes, conformers and spins were searched with the learned potential OrbMol-v2. The lowest few of each spin were then relaxed in PBE0-D3(BJ), which also gave the harmonic vibrations. That used x2c-TZVPPall on C and H, and the energies' basis on other atoms.", "energies": "Single points on those structures, each with a search for lower electronic states, in x2c-TZVPPall (quadruple zeta from K on) with added diffuse functions, and with no counterpoise correction. Open shells are unrestricted, and so is a singlet where that lowers it. Each species has the spin that is lowest in ωB97M-V, which is the main method. ωB97M(2) is a double hybrid.", "CCSD(T)": "On restricted Hartree–Fock orbitals, in x2c-TZVPPall, plus MP2's change on going to x2c-QZVPPall with added diffuse functions. Hf to Hg instead have cc-pwCVTZ-PP and cc-pwCVQZ-PP, with core potentials. The valence is correlated, with any shells just under it, and the rest is frozen. It isn't extrapolated to a complete basis.", "ωB97M-V in PySCF": "A repeat in a second code, PySCF, on the same structures, in def2-TZVPPD, which has core potentials beyond Kr and otherwise no relativity.", "thermal_terms": "An ideal gas at 1 bar, of rigid rotors with PBE0-D3(BJ)'s unscaled harmonic vibrations. The entropy of modes under about 100 cm⁻¹ is damped by Grimme's formula. Only one conformer counts, so entropies and free energies of floppy molecules are rough. All the methods share these terms, and the spin–orbit shift.", "charges_and_bond_orders": "Intrinsic charges and spin populations come from our DFT code's own form of intrinsic atomic orbitals, and bond orders are Wiberg–Mayer indices in similar orbitals.", "spin_orbit_coupling": "Only degenerate radicals' first-order lowering is counted, from their PBE0 orbitals, or for a free atom from our DFT code's built-in PBE atom."}, "check_against_measurements": "On 36 measured main-group bond enthalpies (nearly all to H, halogens or alkyls, and none of them to Ga or In), ωB97M-V is off by a mean of 10 kJ/mol (3.1%), and passes the marks that were set beforehand. Its changes between like molecules are 18% off, and 40 of the 40 clear ones have the right sign. The other methods' mean errors are PBE0-D3(BJ) 4.7% on 39, r²SCAN-D4 5.4% on 39, ωB97M(2) 3.3%, CCSD(T) 3.3% on 38. Cases that the two ωB97M functionals were probably fitted to don't count for those.", "check_of_the_search": "Of 139 random reactions that were searched again, with 2.5 times the effort and other random starts, 0 of 263 species and 2 of 32 saddles came out over 4 kJ/mol lower. The largest fall in a barrier was 41 kJ/mol (13%). The reaction enthalpies moved by a mean of 0.1 kJ/mol (0.04%). That leaves out 1 whose repeat hadn't ended.", "products_less_reactants": {"enthalpy_at_298_K_kJ_per_mol": {"ωB97M-V": 196.1, "PBE0-D3(BJ)": 212.2, "r²SCAN-D4": 210.3, "ωB97M(2)": 206.5, "CCSD(T)": 201.1, "ωB97M-V in PySCF": 199.6}, "agreement": "The 6 values agree on its sign. They span 16 kJ/mol, or 8% of ωB97M-V's.", "its_parts_kJ_per_mol": {"ωB97M-V electronic energy": 224.8, "spin–orbit shift": -26.0, "PBE0-D3(BJ) zero-point energy": -6.3, "heating to 298 K": 3.7}, "PBE0-D3(BJ)_entropy_at_298_K_J_per_mol_K": 105, "ωB97M-V_Gibbs_energy_at_1_bar_kJ_per_mol": {"298 K": 165, "500 K": 143, "700 K": 122}, "D3(BJ)_dispersion's_part_of_PBE0's_value_kJ_per_mol": 4.1}, "the_broken_bond_in_PBE0-D3(BJ)": {"ligand": "Br", "distances_Å": {"Se–Br": 2.31}, "bond_order": 0.99, "relaxed_force_constant_N_per_m": 231, "ligand's_intrinsic_charge_e": -0.13, "ligand's_Bader_charge_e": -0.21, "electronic_energy_to_part_the_unrelaxed_fragments_kJ_per_mol": 240, "their_relaxation_afterwards_kJ_per_mol": {"the rest": 0, "the ligand": 0}}, "ceilings_on_the_rate": {"method": "A rough ceiling, as no path was searched: the equilibrium constant, times the rate at which the two products would rejoin if every collision of hard spheres 5 Å across did so, and at most kT/h. A barrier to rejoining, a change of spin or the need to line up makes the real rate lower, perhaps by powers of ten. It's the forward rate alone, in the high-pressure limit, so a small molecule at a reactor's pressure can be far slower, and a surface far faster. The rates aren't checked against measurements, and an error of 10 kJ/mol changes one 8-fold at 300 °C. The methods share their entropies, whose error can be tenfold too, and isn't in the spread.", "200 °C": {"log10_of_the_rate_per_s": {"ωB97M-V": -6.4, "PBE0-D3(BJ)": -8.2, "r²SCAN-D4": -7.9, "ωB97M(2)": -7.5, "CCSD(T)": -6.9}, "spread_across_methods_in_powers_of_ten": 1.8, "in_ωB97M-V": {"set_by": "the products' parting", "ΔH_kJ_per_mol": 197, "log10_of_the_prefactor_of_exp(−ΔH/RT)_per_s": 15.4}}, "300 °C": {"log10_of_the_rate_per_s": {"ωB97M-V": -2.6, "PBE0-D3(BJ)": -4.1, "r²SCAN-D4": -3.9, "ωB97M(2)": -3.6, "CCSD(T)": -3.1}, "spread_across_methods_in_powers_of_ten": 1.5, "in_ωB97M-V": {"set_by": "the products' parting", "ΔH_kJ_per_mol": 197, "log10_of_the_prefactor_of_exp(−ΔH/RT)_per_s": 15.4}}, "400 °C": {"log10_of_the_rate_per_s": {"ωB97M-V": 0.0, "PBE0-D3(BJ)": -1.2, "r²SCAN-D4": -1.1, "ωB97M(2)": -0.8, "CCSD(T)": -0.4}, "spread_across_methods_in_powers_of_ten": 1.3, "in_ωB97M-V": {"set_by": "the products' parting", "ΔH_kJ_per_mol": 198, "log10_of_the_prefactor_of_exp(−ΔH/RT)_per_s": 15.4}}}, "species": [{"species": "SeHBr", "name": "bromohydridoselenium", "formula": "HBrSe", "spin": "singlet", "starts_relaxed": {"by the learned potential": 8, "by DFT, until clearly higher": 3}, "in_PBE0-D3(BJ)": {"bonds_to_the_centre": [{"ligand": "H", "count": 1, "distances_Å": {"Se–H": 1.469}, "bond_order": 0.97, "relaxed_force_constant_N_per_m": 342, "ligand's_intrinsic_charge_e": 0.1}, {"ligand": "Br", "count": 1, "distances_Å": {"Se–Br": 2.31}, "bond_order": 0.99, "relaxed_force_constant_N_per_m": 231, "ligand's_intrinsic_charge_e": -0.13}], "angles_degrees": {"Br–Se–H": [94]}, "centre's_charge_e": {"intrinsic": 0.04, "Bader": 0.28}, "dipole_moment_D": 1.11, "highest_filled_level_eV": -6.94, "orbital_gap_eV": 4.32, "zero_point_energy_kJ_per_mol": 20.9, "entropy_at_298_K_J_per_mol_K": 275, "strongest_harmonic_infrared_bands_[cm⁻¹,km/mol]": [[314, 4], [756, 2], [2418, 4]], "atoms_Å": "Se 0.000 0.000 0.000; H 0.069 -1.352 0.569; Br 2.284 0.342 0.074"}}, {"species": "SeH", "name": "selenium monohydride", "formula": "HSe", "spin": "doublet", "⟨S²⟩_in_ωB97M-V": 0.753, "starts_relaxed": {"by the learned potential": 8, "by DFT, until clearly higher": 1}, "in_PBE0-D3(BJ)": {"bonds_to_the_centre": [{"ligand": "H", "count": 1, "distances_Å": {"Se–H": 1.468}, "bond_order": 0.99, "relaxed_force_constant_N_per_m": 346, "ligand's_intrinsic_charge_e": 0.09}], "centre's_charge_e": {"intrinsic": -0.09, "Bader": 0.09}, "centre's_intrinsic_spin_population": 1.02, "dipole_moment_D": 0.48, "highest_filled_level_eV": -6.99, "orbital_gap_eV": 2.6, "zero_point_energy_kJ_per_mol": 14.5, "entropy_at_298_K_J_per_mol_K": 205, "strongest_harmonic_infrared_bands_[cm⁻¹,km/mol]": [[2429, 10]], "atoms_Å": "Se 0.000 0.000 0.000; H -0.220 0.365 1.405"}}, {"species": "Br", "name": "bromine atom", "formula": "Br", "smiles": "[Br]", "spin": "doublet", "⟨S²⟩_in_ωB97M-V": 0.752}], "run_times": ["search over shapes, conformers and spins, with the learned potential OrbMol-v2, 2 runs (2 to 3 atoms): 10 to 12 s each on 4 vCPUs (AMD EPYC).", "PBE0-D3(BJ) relaxations and vibrations, in our DFT code, 3 runs (1 to 3 atoms): 7 to 77 s each on 4 vCPUs (AMD EPYC, Intel Xeon).", "single points in four functionals, with PBE0's charges and bond orders, in our DFT code, 3 runs (1 to 3 atoms): 10 to 52 s each on 4 vCPUs (AMD EPYC, Intel Xeon).", "CCSD(T) in a triple-zeta basis, and MP2 in a quadruple-zeta one, in our DFT code, 3 runs (1 to 3 atoms): 4 to 11 s each on 4 vCPUs (AMD EPYC).", "PBE0-D3(BJ) single points of the two unrelaxed fragments, in our DFT code (2 atoms): 6 s on 4 vCPUs (AMD EPYC)."]}